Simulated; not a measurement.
{"formula": "Sc2Ni2Sn3", "space_group": "Cmcm", "property": "Mössbauer parameters", "of": {"nucleus": "119Sn"}, "method": {"name": "r²SCAN", "program": "dft", "known_error": "In our tests its isomer shifts missed 27 measured ones by 0.12 mm/s on average, and its splittings were typically a quarter off, and too large for tin(II)."}, "notes": ["The parameters are for atoms at rest. Velocities are for the γ ray of 23.87 keV. The splitting has the sign of eQVzz, for the excited level's tabulated quadrupole moment Q of −132 mb (Stone, IAEA, INDC(NDS)-0833, 2021). A site's number counts its element's sites in the structure's order.", "The isomer shift is against CaSnO₃ or SnO₂, from the density at the nucleus by a straight line that is fitted to the measured shifts of 27 sites. How well it ranks similar crystals hasn't been tested.", "Spin–orbit coupling is left out, which can move the gradients at and beside Sn. In our tests it moved some heavy elements' by next to nothing, and Bi's in Bi₂Se₃ by over half.", "The remaining notes are on the crystal's structure and ground state.", "r²SCAN puts grey tin, the reference for Sn, about 0.1 eV per atom too far below white tin, the metal (against the real difference in Mehl et al., arXiv:2010.07168). So a metal's formation energy can be about 0.1 eV too high for each Sn atom, as our fit to measured intermetallics also finds, with a wide scatter. That changes its energy above the hull only where elemental Sn is a competing phase."], "caution": "The crystal's structure or ground state is in some doubt; see the notes after the results.", "values": {"sites": {"Sn1": {"isomer_shift_mm_per_s": 1.6, "quadrupole_splitting_mm_per_s": -1.54, "Vzz_1e21_V_per_m2": 17.4, "asymmetry": 0.67, "Vzz_axis": "along b"}, "Sn2": {"isomer_shift_mm_per_s": 1.94, "quadrupole_splitting_mm_per_s": 0.84, "Vzz_1e21_V_per_m2": -9.73, "asymmetry": 0.51, "Vzz_axis": "along a"}}, "mean_isomer_shift_mm_per_s": 1.83}, "structure": {"cell": {"a": 4.206, "b": 18.846, "c": 6.867}, "sites": [["Sc", "4c", 0, 0.0278, 0.25], ["Sc", "4c", 0, 0.8328, 0.25], ["Ni", "8f", 0, 0.2921, 0.548], ["Sn", "4c", 0, 0.2121, 0.25], ["Sn", "8f", 0, 0.4233, 0.0375]], "relaxed_in": "r²SCAN", "starting_structure": "a guess, made by putting other elements into a known structure and scaling its cell"}, "ground_state": {"method": "r²SCAN", "program": "dft", "energy_above_hull_meV_per_atom": 84, "magnetic_order": "none"}, "notes_on_the_results": {"notes": ["By Löwdin's projections, Sn1's valence shell holds 1.45 s and 3.18 p electrons, of which the p orbital along the axis of Vzz holds 0.97 electrons, and the two across it 1.10 each on average; Sn2's valence shell holds 1.45 s and 3.07 p electrons, of which the p orbital along the axis of Vzz holds 1.16 electrons, and the two across it 0.96 each on average. These counts move charge from anions to cations, so they compare only between sites with like neighbours, and to about 0.03 electron. In our tests such counts followed large changes of a gradient, but not always those of about 10%. In a few test crystals an s electron was worth about +3.6 mm/s of shift, and a p electron −0.4.", "The remaining notes are on the crystal's structure and ground state.", "The crystal's relaxation moved far from the starting structure."]}, "run_times": {"this_property": ["r²SCAN single point with electric field gradients, 2 runs (14 atoms): 16 s (750 k-points) and 29 s (360 k-points) on 16 vCPUs.", "r²SCAN single point (14 atoms, 360 k-points): 53 s on 16 vCPUs (Intel Xeon).", "Together these used 26 vCPU-minutes."]}}